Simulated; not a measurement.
{"formula": "KV2O4(IO3)3", "space_group": "Ima2", "property": "the gap and the moments in a hybrid functional", "method": {"name": "a hybrid functional, starting from the crystal as relaxed in r²SCAN", "program": "dft", "settings": {"hybrid": "PBE0"}, "run_in": "PBE0", "as_run": ["The DFT code calculated the crystal as relaxed in r²SCAN, with no atom moved, in PBE0, which has 25% exact exchange at every range, with the rest of exchange and correlation from PBE."], "in_general": "Bands and any moments are made self-consistent in the hybrid from the ground state's magnetic order, with atoms held and without spin–orbit coupling. The less a crystal screens, the more exact exchange it needs. In our tests against 125 nonmagnetic solids' measured gaps, HSE06 was mostly nearer where PBE0 gave under 5 eV, which averaged 0.5 too wide. PBE0 was nearer above. Beyond 6.5 eV both fell short. The DFT code gives the levels and the moments, and our own scripts find the band edges among them."}, "notes": ["The DFT code calculated the crystal as relaxed in r²SCAN, with no atom moved, in PBE0, which has 25% exact exchange at every range, with the rest of exchange and correlation from PBE."], "structure": {"cell": {"a": 13.806, "b": 10.267, "c": 8.093}, "sites": [["K", "4b", 0.25, 0.1064, 0.0047], ["V", "8c", 0.129, 0.017, 0.4594], ["I", "4b", 0.25, 0.7199, 0.2141], ["I", "8c", 0.0113, 0.2457, 0.2268], ["O", "4a", 0, 0, 0.5043], ["O", "4b", 0.25, 0.5191, 0.8795], ["O", "4b", 0.25, 0.6525, 0.4179], ["O", "8c", 0.0408, 0.1581, 0.9037], ["O", "8c", 0.1005, 0.11, 0.2551], ["O", "8c", 0.0973, 0.6597, 0.7982], ["O", "8c", 0.1496, 0.6175, 0.1309], ["O", "8c", 0.1531, 0.141, 0.5743]], "relaxed_in": "r²SCAN", "starting_structure": "a measured one from the Crystallography Open Database"}, "values": {"band_gap_by_PBE0_in_eV": 3.54}, "notes_on_the_results": {"notes": ["Band gap (PBE0): 3.54 eV, indirect, from a point near k = (0.83, 0, 0) to the zone-boundary point k = (1, 0, 0). At their nearest, the two edges' k-points lie 0.08 Å⁻¹ apart. The least direct gap is 3.55 eV, at the zone-boundary point k = (1, 0, 0). r²SCAN's own gap is 1.85 eV, and direct. Here k is in the reciprocal axes of the conventional cell."]}, "run_times": {"this_calculation": ["PBE0 single point with band energies (38 atoms, 3×3×3 k-mesh, bands at 6 k-points): 1.7 min on 32 vCPUs (AMD EPYC)."]}}